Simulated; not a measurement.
{"material": "amorphous W₆₄B₃₆", "nominal_atomic_percent": {"B": 36.0, "W": 64.0}, "how_its_cells_were_made": "The learned potential PET-MAD-S 1.6 cooled 6 melts of about 100 atoms (starting temperature 4500 K) at 120 K/ps, with its pressure corrected to DFT's, to 45% of their starting temperature, and then to 300 K in a few ps. VASP, in r²SCAN at one k-point, without spin, then relaxed each glass's atoms and volume at 0 K. So fast a quench leaves more disorder than a real glass has, and the composition may really crystallise or unmix.", "cells": 6, "density": {"method": "The volume that VASP's r²SCAN gave after the learned potential's quench.", "known_error": "Against 31 measured amorphous metals it was 3% high on average, and its root-mean-square error in a change was 9%.", "g_per_cm3": 16.0}, "resistivity": {"method": "Calculated by the Kubo–Greenwood formula, in r²SCAN without spin, by our plane-wave PAW DFT code, at 500 eV on a shifted 3×3×3 mesh. The formula's delta function is broadened to a half-width of 0.1 eV at 1/e of its height. The cells' conductivities are averaged over the axes and then over the cells. The structure is VASP's relaxed one, with no thermal motion, so the temperature enters only by the Fermi function. Spin–orbit coupling, localisation beyond the cell, and a real sample's impurities, voids and surfaces are left out.", "known_error": "It narrowly missed our bar on 93 measured amorphous metals with under 40% of Mn, Fe and Co. It was about 10% low on average, and the root-mean-square error of the logarithm was 26% (32% among films), against 53% for one constant. By a split made afterwards, the 71 that are based on transition metals give 21% against 28%, with 83% of clearly different pairs in the right order, where our bar is 85%. All ten that measure over 300 µΩ cm came out at 0.4 to 0.7 of that. Only one of the 93 held nitrogen, and none was a boride or phosphide of an early transition metal.", "numerical_tests": "In tests on other cells, a 4×4×4 mesh moved seven resistivities by −2 to +7%. In PBEsol, 200 atoms moved three glasses' by about 1%, and raised a better conductor's by 19%. Our own sum on VASP's matrix elements agreed within 3% in three cells, in r²SCAN and PBEsol.", "cautions": ["Some of these results are doubtful; see the notes after them."], "at_300_k_microohm_cm": 169.0, "its_standard_error_over_the_cells": 5.0, "by_cell_microohm_cm": {"1": 181.0, "2": 160.0, "3": 156.0, "4": 186.0, "5": 178.0, "6": 160.0}, "at_other_broadenings_microohm_cm": {"0.05 eV": 192.0, "0.2 eV": 161.0, "0.4 eV": 153.0}, "notes_on_the_results": {"cautions": ["In cells 1, 4 and 6, the program found no broadening at which the conductivity is level at 300 K.", "Among the checked alloys that were calculated at 100 to 200 µΩ cm, one constant did as well as this method (22%), so a small difference from another such alloy may not be real."]}}, "thermal_conductivity": {"method": "The electrons' part is from the same Kubo–Greenwood sums, in r²SCAN without spin, by our plane-wave PAW DFT code. The vibrations' part is by the harmonic theory of Allen and Feldman, in r²SCAN without spin, by our plane-wave PAW DFT code. That relaxed the atoms of cells 1 and 2 again, and found the force constants by perturbation theory, at 500 eV and Γ with the levels smeared by 0.2 eV. They were interpolated to 4×4×4 wavevectors, and the theory's delta function was given a standard deviation of 0.59 meV. The structure is frozen at every temperature. Anharmonicity and the long free paths of sound waves are left out.", "known_error": "It failed our check on 17 totals from laboratories, with a root-mean-square error of the logarithm of 44%, against 42% for a guess from one resistivity for all. Without one paper's three Fe–Sn films, whose values are indirect, those are 27 and 39%. By a split made afterwards, the seven non-magnetic ones, all bulk glasses of Zr or Pd, give 9 and 15%, but are too few to judge by. The electrons' part has the resistivity's error. In five non-magnetic glasses the vibrations' part was 0.4 to 0.8 of what the measured total leaves after the Wiedemann–Franz law. Only room temperature was compared.", "total_at_300_k_w_per_m_k": 4.94, "electrons_part_at_300_k_w_per_m_k": 4.42, "their_lorenz_number_v2_per_k2": 2.5e-08, "vibrations_part_at_300_k_w_per_m_k": 0.52, "total_by_temperature_w_per_m_k": {"100 K": 1.86, "150 K": 2.64, "200 K": 3.41, "250 K": 4.17, "300 K": 4.94, "400 K": 6.49, "500 K": 8.05, "600 K": 9.62}}, "thermopower": {"method": "The same Kubo–Greenwood sums, in r²SCAN without spin, by our plane-wave PAW DFT code.", "known_error": "It isn't converged in the mesh or the broadening, and halving or doubling that flipped its sign in about a third of 270 alloys. In three papers' nine glasses, eight of them based on Ca or Ga, its sign was right, and its root-mean-square error was 4 µV/K, against 6 for guessing zero. It didn't follow their changes with composition.", "at_300_k_microvolt_per_k": -4.2, "its_standard_error_over_the_cells": 3.0, "at_other_broadenings_microvolt_per_k": {"0.05 eV": -0.7, "0.2 eV": -3.0}}, "density_of_states": {"method": "Our sums over the same levels, in r²SCAN without spin, by our plane-wave PAW DFT code, each broadened by exp(−x²/s²) with s = 0.15 eV, and counting both spins.", "known_error": "It wasn't checked against measurements. A measured Sommerfeld coefficient is larger than the bare one, by the electrons' coupling to vibrations and spins.", "at_the_fermi_level_per_ev_and_atom": 0.41, "bare_sommerfeld_coefficient_mj_per_k2_and_mole_of_atoms": 0.98, "by_depth_below_the_fermi_level_per_ev_and_atom": {"0.5 eV": 0.44, "1 eV": 0.51, "1.5 eV": 0.59, "2 eV": 0.67, "2.5 eV": 0.74, "3 eV": 0.79, "3.5 eV": 0.8, "4 eV": 0.78, "4.5 eV": 0.71, "5 eV": 0.59, "5.5 eV": 0.45, "6 eV": 0.38, "6.5 eV": 0.32, "7 eV": 0.3, "7.5 eV": 0.21, "8 eV": 0.18}}, "thermodynamics": {"method": "Our harmonic sums over the modes of cells 1 and 2, in r²SCAN without spin, by our plane-wave PAW DFT code, at constant volume and with no part for electrons or spins.", "known_error": "They weren't checked against measurements. They leave out anharmonicity, expansion, the glass transition and the configurational entropy.", "heat_capacity_j_per_g_k": {"100 K": 0.097, "150 K": 0.124, "200 K": 0.143, "250 K": 0.157, "300 K": 0.167, "400 K": 0.181, "500 K": 0.188, "600 K": 0.193}, "vibrational_entropy_at_300_k_j_per_k_and_mole_of_atoms": 26.4, "zero_point_energy_mev_per_atom": 54.7}, "run_times": ["r²SCAN ground state and Kubo–Greenwood sums in our DFT code, 6 runs (100 atoms): 127 to 149 s each on 16 vCPUs (AMD EPYC).", "r²SCAN relaxation, perturbation theory and Allen–Feldman sums in our DFT code, 2 runs (100 atoms): 440 to 459 s each on 16 vCPUs (AMD EPYC)."]}